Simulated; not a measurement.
{"formula": "Ag3SbS3", "space_group": "R3c", "property": "second-order optical susceptibility", "method": {"name": "r²SCAN perturbation theory to third order, for the electrons at low frequency with the ions held, on the structure from r²SCAN+rVV10", "program": "The DFT code, with our own scripts for the figures over directions", "known_error": "In our tests on CdTe, ZnGeP₂, GaAs and ZnO, whose gaps in r²SCAN are under 1.5 eV, the largest entries were 1.2, 1.2, 1.35 and 3.2 times those measured with infrared light (ZnO's by Zu et al., arXiv:2304.14532), and a smaller entry was far rougher."}, "notes": ["The response has local fields but no excitons, and keeps r²SCAN's own gap, which is about 1.0 eV on its k-mesh, though a mesh can miss the band edges.", "d is half of χ⁽²⁾, in Voigt's notation with x along a and z along c. Symmetry, and Kleinman's at low frequency, gives the entries that aren't listed, and all change sign in the inverted crystal.", "A powder's d is Kurtz and Perry's root mean square over orientations, which ignores phase matching. The largest d is a size, without its sign.", "The values leave out spin–orbit coupling.", "The remaining notes are on the crystal's structure and ground state.", "A real form can lie above another if it is made at high pressure or temperature. DFT can also misrank two forms, as r²SCAN puts rutile above anatase, and hcp Co above bcc.", "r²SCAN+rVV10 puts Cu's and Ag's filled d levels too high, so such a compound's gap is typically 0.6 to 1.1 eV too narrow, and can close."], "caution": "Some of these results are doubtful; see the notes after them.", "structure": {"cell": {"a": 10.848, "c": 9.029}, "sites": [["Ag", "18b", 0.0858, 0.3784, 0], ["Sb", "6a", 0, 0, 0.5259], ["S", "18b", 0.1004, 0.2253, 0.6674]], "relaxed_in": "r²SCAN+rVV10", "starting_structure": "a calculated one from the Materials Project"}, "values": {"powder_d_pm_per_V": 21.1, "largest_d_with_pump_and_harmonic_polarised_alike_pm_per_V": 50.8, "light_polarised_for_that_d": "along c", "d_pm_per_V": {"d33": -50.8, "d22": -6.12, "d31": 5.5}, "refractive_indices_for_light_polarised": {"across c": 2.973, "along c": 2.811}, "miller_ratio_pm_per_V": 0.049}, "measured": ["Measured: refractive index 3.084 (pyrargyrite, at 671 nm, in the basal plane).", "Measured: refractive index 2.88 (at 671 nm, along c).", "Measured: refractive index 3.084 (pyrargyrite, single crystal, at 670.8 nm, in the basal plane, 298 K).", "Measured: refractive index 2.88 (pyrargyrite, at 589 nm, along c).", "Measured: refractive index 2.881 (at 671 nm, along c, lithium light)."], "ground_state": {"method": "r²SCAN+rVV10", "program": "dft", "energy_above_hull_meV_per_atom": 15, "magnetic_order": "none"}, "notes_on_the_results": {"notes": ["Miller's ratio is the powder's d over the cube of the mean linear susceptibility. The run bounds its own numerical error at 0.13 pm/V in an entry of d.", "A polar vibration, at 15 cm⁻¹, is too near zero to tell whether the crystal would distort.", "The remaining notes are on the crystal's structure and ground state.", "The crystal's relaxation moved far from the starting structure.", "The crystal lies 15 meV per atom above another structure of this formula, a measured one (COD 9009268) in space group P2_1/c."]}, "run_times": {"this_property": ["r²SCAN DFPT Raman tensors and χ⁽²⁾ with their ground state (14 atoms, 4×4×4 k-mesh, further k-points of its own for the field's response): 2.0 min on 16 vCPUs (AMD EPYC)."]}}